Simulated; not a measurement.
{"title": "The residual resistivity of CoSi2 (fluorite) with In on sites of Si, 2.9 for each 100 of all its sites, which is 4% of its Si sites", "composition, at.%": {"Co": 33.3, "Si": 63.8, "In": 2.9}, "the perfect crystal": "CoSi2 (fluorite), Fm-3m (225)", "series": ["The residual resistivity of CoSi2 (fluorite) with In on sites of Si", "The residual resistivity of CoSi2 (fluorite) with defects, about 3 for each 100 of all the crystal's sites", "The residual resistivity of silicides with In on sites of Si, about 3 for each 100 of all the crystal's sites"], "method": "The Kubo–Greenwood formula, summed by our own script on the levels and velocities of plane-wave PAW DFT in VASP 6.6.1, in r²SCAN, PBEsol and LDA, all on structures that PBEsol relaxed at 400 eV on 2×2×2 k-points. Each method has one self-consistent run on each cell, on 8 other inequivalent k-points, at 400 eV, with a Gaussian smearing of 0.1 eV and the PBE PAW datasets Si, Co and In. These cells have no spin, since PBEsol, begun with parallel moments, had kept none over 0.15 μB by the end of its relaxation, though its iterations can lose weak ones. A periodic cell conducts perfectly by itself, so each one's conductivity, as a mean over directions, was summed with an added scattering rate η of 0.1 to 0.5 eV (a Lorentzian's half width), and fitted to 1/(ρ + aη) + cη. The result is the cells' mean ρ, and the extrapolation is our own. The atoms are at rest, so it leaves out phonons, as well as grain boundaries, surfaces, spin–orbit coupling and localisation beyond the cell.", "structures found by": "Three supercells of different shapes each had 69 Co and 138 Si sites. In each, 6 random Si atoms were replaced by In. Each cell was shaken and relaxed on the learned potential PET-MAD, and PBEsol then relaxed its atoms and its cell. The disorder is frozen in, and wasn't annealed. We didn't calculate whether the crystal would hold so much, or would hold it in this form, so a real film may instead have other defects, clusters or a second phase.", "our tests": "We compared about 680 of our results with about 3 defects for each 100 sites, in PBEsol, with the dilute limit by another method and program, which they needn't match exactly. In hosts with ample carriers, about 530 defects with no spin gave a median of 0.99 times that limit, with four fifths between 0.78 and 1.22 times, and all between 0.3 and 2.5. Another 70 weak scatterers, whose limit is under 5 µΩ·cm, gave 0.8 to 2.3 times, and 34 that were run with spin 0.2 to 1.9. In semimetals and other hosts with few carriers, 46 gave 0.1 to 3.3 times. That leaves out the cases that we call unresolved and ten whose guests lay in another place, and no larger amount was compared. The functionals share these errors, so their spread is no bound on them.", "lab check": "This method narrowly passed its lab check on crystals. r²SCAN (or PBEsol, for three with moments) was off by a factor of 1.32 on average, where our limit for passing is 1.35, against the measured residual resistivities of 21 crystals with 2 to 26% of vacancies or solutes. It gave 0.6 to 1.3 times the measured value, but 3.5 times for one nitride whose perfect crystal is unstable. It put in the right order all ten pairs that differ only in amount, and whose measured values differ by over 20%. None had interstitials or exchanged atoms, and none was of NiAl, TiN, Ru, Mo, Rh or Ir.", "results": {"r²SCAN": {"the residual resistivity, in µΩ·cm": 10.6, "the same from each cell alone, µΩ·cm": [12.3, 10.1, 9.3], "the same from η of 0.2 to 0.6 eV, µΩ·cm": 12.2, "the same for the perfect crystal, which should give zero, µΩ·cm": 0.3, "states at the Fermi level, per eV and atom": 0.36, "the perfect crystal's states there": 0.31}, "PBEsol": {"the residual resistivity, in µΩ·cm": 10.5, "the same from each cell alone, µΩ·cm": [11.7, 10.1, 9.7], "the same from η of 0.2 to 0.6 eV, µΩ·cm": 12.3, "the same for the perfect crystal, which should give zero, µΩ·cm": 0.4, "states at the Fermi level, per eV and atom": 0.37, "the perfect crystal's states there": 0.34}, "LDA": {"the residual resistivity, in µΩ·cm": 10.4, "the same from each cell alone, µΩ·cm": [11.6, 10.0, 9.7], "the same from η of 0.2 to 0.6 eV, µΩ·cm": 12.1, "the same for the perfect crystal, which should give zero, µΩ·cm": 0.4, "states at the Fermi level, per eV and atom": 0.37, "the perfect crystal's states there": 0.34}}, "the methods' range, as % of their mean": 2, "the resistivity over the number of defects for each 100 of all the sites, µΩ·cm": {"r²SCAN": 3.7, "PBEsol": 3.6, "LDA": 3.6}, "each element's rough share of the states at the Fermi level within the atoms' spheres, in r²SCAN, %": {"Co": 76, "Si": 20, "In": 4}, "the relaxed cells, in PBEsol": {"density, g/cm³": 5.31, "the perfect crystal's density, g/cm³": 5.09, "swelling over the perfect crystal with as many sites, % by volume (unsure by 0.5 points or more)": 2.3, "the largest principal strain of any cell against the perfect crystal, at equal volumes, % (unsure by up to 2 points)": 0.9, "rms move of the atoms from their sites, Å": 0.08, "shortest and typical distance from an atom of the first element to the nearest of the second, Å": {"In–In": [2.74, 4.15], "In–Co": [2.45, 2.46], "In–Si": [2.67, 2.72], "Co–Co": [3.06, 3.67], "Co–Si": [2.2, 2.28], "Si–Si": [2.48, 2.62]}}, "the first cell": {"vectors, Å": [[5.315, -8.015, 8.118], [-10.665, -8.04, -2.707], [7.935, -7.977, -10.761]], "atoms, Å": [["Si", 3.96, -12.0, -6.7], ["Si", 3.99, -11.95, -9.41], ["Si", 6.63, -9.34, -6.71], ["Si", 6.64, -9.33, -9.39], ["Si", -1.43, -14.71, -9.4], ["Si", 1.26, -17.42, -6.63], ["Si", 3.93, -14.64, -3.96], ["Si", 3.99, -14.71, -6.63], ["Si", 6.6, -11.99, -4.01], ["Si", 6.67, -11.98, -6.66], ["Si", -1.38, -17.36, -6.73], ["Si", -1.38, -17.39, -9.39], ["Si", 1.33, -14.75, -6.65], ["Si", 3.94, -17.35, -3.91], ["Si", 6.6, -14.68, -1.29], ["Si", 6.66, -14.65, -3.94], ["Si", 9.3, -11.99, -4.03], ["Si", 1.26, -17.33, -3.96], ["Si", 6.63, -17.36, -1.28], ["Si", 3.96, -6.66, -6.72], ["Si", 9.29, -14.74, -1.26], ["Si", 1.27, -20.03, -1.28], ["Si", 1.32, -20.06, -3.93], ["Si", 3.93, -17.35, -1.28], ["Si", -1.38, -12.03, -9.38], ["Si", 1.31, -9.35, -6.74], ["Si", -1.38, -14.71, -6.72], ["Si", 1.3, -12.01, -4.09], ["Si", 1.32, -12.02, -6.73], ["Si", 3.98, -9.29, -4.07], ["Si", 3.97, -9.34, -6.73], ["Si", -4.05, -14.7, -6.75], ["Si", -4.04, -14.72, -9.4], ["Si", -1.41, -12.01, -6.72], ["Si", 1.28, -14.7, -4.03], ["Si", 4.0, -11.98, -1.32], ["Si", 3.97, -12.01, -4.03], ["Si", 6.59, -9.3, -1.33], ["Si", 6.59, -9.3, -4.05], ["Si", -1.43, -14.72, -4.07], ["Si", 1.31, -17.33, -1.27], ["Si", 3.98, -14.72, 1.4], ["Si", 4.0, -14.71, -1.33], ["Si", 6.59, -11.98, 1.39], ["Si", 6.55, -11.99, -1.3], ["Si", -1.43, -17.35, -1.31], ["Si", -1.39, -17.3, -4.0], ["Si", 1.25, -14.73, -1.31], ["Si", 6.58, -14.72, 1.41], ["Si", -6.72, -12.02, -6.76], ["Si", 9.27, -12.01, 1.47], ["Si", -4.06, -9.35, -6.75], ["Si", -4.05, -12.03, -6.75], ["Si", -1.36, -9.35, -4.13], ["Si", -1.36, -9.36, -6.75], ["Si", 1.32, -6.64, -4.09], ["Si", -1.36, -12.06, -4.11], ["Si", 1.29, -9.23, -1.38], ["Si", 1.32, -9.35, -4.09], ["Si", 3.94, -6.66, -1.37], ["Si", 3.96, -6.66, -4.05], ["Si", -4.09, -12.05, -4.11], ["Si", -1.42, -14.7, -1.34], ["Si", 3.96, -9.29, 1.36], ["Si", 3.96, -9.31, -1.34], ["Si", -4.07, -14.68, -1.35], ["Si", -4.05, -14.71, -4.06], ["Si", -1.5, -12.01, -1.38], ["Si", 1.3, -14.77, 1.33], ["Si", 3.98, -11.99, 4.07], ["Si", 4.01, -11.99, 1.37], ["Si", 6.6, -9.33, 4.06], ["Si", 6.61, -9.32, 1.38], ["Si", -1.45, -14.73, 1.33], ["Si", 1.3, -3.99, -4.05], ["Si", -6.71, -9.38, -4.07], ["Si", -1.41, -17.38, 1.36], ["Si", -4.01, -6.7, -4.05], ["Si", -4.05, -9.37, -4.11], ["Si", -1.3, -6.67, -1.4], ["Si", -1.37, -6.67, -4.09], ["Si", 1.31, -4.0, -1.38], ["Si", -4.05, -12.06, -1.44], ["Si", -1.42, -9.26, 1.58], ["Si", -1.36, -9.37, -1.65], ["Si", 1.32, -6.65, 1.39], ["Si", 1.31, -6.66, -1.41], ["Si", -6.72, -12.07, -1.4], ["Si", -6.7, -12.05, -4.08], ["Si", -4.0, -9.41, -1.44], ["Si", -1.54, -11.94, 1.3], ["Si", 1.34, -9.29, 4.12], ["Si", 1.29, -9.22, 1.38], ["Si", 3.98, -6.65, 4.07], ["Si", 3.97, -6.67, 1.35], ["Si", -4.08, -12.03, 1.35], ["Si", -1.42, -14.81, 4.1], ["Si", -3.92, -3.95, -1.36], ["Si", 1.39, -11.97, 4.14], ["Si", 3.99, -9.35, 6.77], ["Si", 4.02, -9.3, 4.1], ["Si", -4.05, -14.72, 4.06], ["Si", -4.05, -14.71, 1.36], ["Si", -9.35, -9.39, -4.06], ["Si", -6.67, -6.73, -1.4], ["Si", -6.69, -9.41, -1.41], ["Si", -3.95, -6.74, -1.44], ["Si", -1.3, -4.01, 1.36], ["Si", -1.31, -4.02, -1.36], ["Si", -9.36, -9.43, -1.39], ["Si", -4.02, -9.45, 1.13], ["Si", 6.61, -14.63, -6.59], ["Si", -1.22, -6.68, 1.35], ["Si", 9.28, -11.99, -6.69], ["Si", 1.33, -4.02, 1.34], ["Si", 1.27, -17.47, -9.45], ["Si", 3.81, -20.04, -6.63], ["Si", 6.61, -17.33, -3.9], ["Si", -1.34, -9.25, 4.16], ["Si", 9.28, -14.67, -3.96], ["Si", 1.36, -6.65, 4.1], ["Si", 1.27, -20.03, -6.66], ["Si", -6.67, -12.07, 1.32], ["Si", 3.97, -17.36, -6.4], ["Si", 6.55, -19.98, -3.96], ["Si", 3.98, -9.33, -9.39], ["Si", 9.32, -17.29, -3.94], ["Si", 11.95, -14.68, -1.26], ["Si", 11.97, -14.68, -4.0], ["Si", 3.92, -20.04, -3.91], ["Si", -1.43, -14.74, -12.07], ["Si", 1.3, -11.97, -9.41], ["Co", -0.12, -16.14, -10.83], ["Co", 2.66, -13.22, -10.93], ["Co", 5.33, -10.64, -10.75], ["Co", -0.02, -18.71, -8.04], ["Co", 2.75, -16.33, -7.93], ["Co", 5.38, -13.28, -7.97], ["Co", 7.97, -10.68, -8.04], ["Co", 2.58, -18.7, -5.23], ["Co", 5.3, -15.98, -5.21], ["Co", 7.97, -13.32, -5.3], ["Co", 5.25, -18.69, -2.6], ["Co", 7.96, -16.01, -2.6], ["Co", 10.69, -13.42, -2.68], ["Co", -2.71, -13.38, -10.71], ["Co", -2.71, -16.05, -8.06], ["Co", -0.08, -13.31, -7.98], ["Co", 2.65, -10.68, -8.06], ["Co", 5.32, -8.01, -8.04], ["Co", -0.05, -16.04, -5.37], ["Co", 2.64, -13.36, -5.37], ["Co", 5.29, -10.66, -5.38], ["Co", 0.0, -18.61, -2.55], ["Co", 2.61, -15.99, -2.64], ["Co", 5.29, -13.33, -2.66], ["Co", 7.87, -10.57, -2.74], ["Co", 5.28, -16.04, 0.04], ["Co", 7.85, -13.41, 0.13], ["Co", -5.37, -13.37, -8.08], ["Co", -2.72, -10.67, -8.06], ["Co", -2.74, -13.38, -5.41], ["Co", -0.02, -10.69, -5.41], ["Co", 2.64, -8.0, -5.41], ["Co", -2.75, -16.02, -2.68], ["Co", -0.15, -13.43, -2.76], ["Co", 2.71, -10.58, -2.76], ["Co", 5.28, -7.98, -2.69], ["Co", -0.09, -16.03, 0.02], ["Co", 2.75, -13.46, 0.03], ["Co", 5.28, -10.62, 0.03], ["Co", 5.28, -13.33, 2.73], ["Co", 7.92, -10.65, 2.73], ["Co", -5.4, -10.7, -5.43], ["Co", -2.7, -8.03, -5.42], ["Co", -5.39, -13.39, -2.74], ["Co", -2.72, -10.73, -2.83], ["Co", 0.0, -7.98, -2.81], ["Co", 2.64, -5.32, -2.73], ["Co", -2.75, -13.35, 0.0], ["Co", -0.32, -10.38, 0.02], ["Co", 2.62, -7.97, 0.0], ["Co", -2.75, -16.06, 2.71], ["Co", -0.09, -13.58, 2.7], ["Co", 2.71, -10.56, 2.78], ["Co", 5.29, -7.97, 2.72], ["Co", 5.31, -10.68, 5.42], ["Co", -8.03, -10.73, -2.74], ["Co", -5.34, -8.07, -2.71], ["Co", -2.65, -5.35, -2.72], ["Co", -5.36, -10.76, -0.11], ["Co", -2.48, -8.21, -0.14], ["Co", 0.01, -5.36, -0.02], ["Co", -5.35, -13.36, 2.7], ["Co", -2.93, -10.52, 2.73], ["Co", -0.01, -7.96, 2.8], ["Co", 2.65, -5.34, 2.71], ["Co", -2.79, -13.45, 5.5], ["Co", 0.06, -10.59, 5.51], ["Co", 2.69, -7.98, 5.44], ["Co", 0.0, -0.02, 0.0], ["In", 1.31, -14.75, -9.39], ["In", 9.27, -11.98, -1.29], ["In", 1.21, -11.96, 1.4], ["In", 1.23, -11.95, -1.35], ["In", -1.39, -11.99, 4.05], ["In", 4.05, -14.72, -9.44]]}, "run_times": ["relaxations with the learned potential PET-MAD, and not DFT, 4 runs (207 atoms): 27 to 48 s each on 4 vCPUs (AMD EPYC, Intel Xeon).", "PBEsol test for moments, in VASP, 4 runs (207 atoms): 1,135 to 2,095 s each on 32 vCPUs (AMD EPYC, Intel Xeon).", "PBEsol relaxation, in VASP, 4 runs (207 atoms): 724 to 3,125 s each on 32 vCPUs (AMD EPYC).", "r²SCAN single point with optical matrix elements, in VASP, 6 runs (207 atoms): 1,661 to 3,568 s each on 32 vCPUs (AMD EPYC, Intel Xeon).", "PBEsol single point with optical matrix elements, in VASP, 6 runs (207 atoms): 1,045 to 2,494 s each on 32 vCPUs (AMD EPYC, Intel Xeon).", "LDA single point with optical matrix elements, in VASP, 6 runs (207 atoms): 1,240 to 2,344 s each on 32 vCPUs (AMD EPYC, Intel Xeon)."]}